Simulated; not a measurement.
{"formula": "NaTmS2", "space_group": "R-3m", "property": "Bader charges", "method": {"name": "r²SCAN, with Bader's analysis of the density", "program": "our DFT code", "known_error": "In our tests on ten compounds of lanthanides with 4f in the core, our DFT code's charge on the lanthanide was 0.03 to 0.08 e higher than VASP's, and no other element's differed by more."}, "notes": ["A Bader charge is not an oxidation state: in a salt it's usually smaller, and in an alloy it also counts how the atoms share the space.", "Our own script averages the atoms' charges, and gives any maximum of the density on a bond between two like atoms of a non-metal or metalloid to those atoms.", "The remaining notes are on the crystal's structure and ground state.", "Tm is calculated as trivalent, with its 4f electrons held in the core, so their moment and levels are left out. Its PAW file is pslibrary's, regenerated with an added f projector that was set by agreement with VASP.", "Tm's empty 4f level may really lie below the conduction band, and narrow the gap.", "The gap in r²SCAN is usually too narrow, unless a real 4f level lies inside it."], "caution": "The crystal's structure or ground state is in some doubt; see the notes after the results.", "values": {"mean_charges_e": {"Na": 0.87, "Tm": 1.98, "S": -1.42}, "mean_basin_volumes_Å3": {"Na": 9.2, "Tm": 14.2, "S": 32.0}}, "structure": {"cell": {"a": 3.912, "c": 19.817}, "sites": [["Na", "3a", 0, 0, 0], ["Tm", "3b", 0, 0, 0.5], ["S", "6c", 0, 0, 0.2418]], "relaxed_in": "r²SCAN", "starting_structure": "a measured one from the Crystallography Open Database"}, "ground_state": {"method": "r²SCAN", "program": "our DFT code", "energy_above_hull_meV_per_atom": 0, "magnetic_order_without_4f_moments": "none"}, "notes_on_the_results": {"notes": ["The remaining notes are on the crystal's structure and ground state.", "Learned potentials relaxed some other structures of this formula and put them higher, and DFT didn't calculate them, so one may still be lower."]}, "run_times": {"this_property": ["Our DFT code, r²SCAN single point with Bader charges (4 atoms, 500 k-points): 5 s on 4 vCPUs (AMD EPYC)."]}}